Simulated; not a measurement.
{"material": "amorphous Hf₆₆Al₃₄ oxide", "nominal_atomic_percent": {"Al": 12.01, "Hf": 23.32, "O": 64.66}, "how_its_cells_were_made": "The learned potential PET-MAD-S 1.6 cooled 6 melts of about 100 atoms (starting temperature 3900 to 4500 K) at 86 to 99 K/ps, with its pressure corrected to DFT's, to 45% of their starting temperature, and then to 300 K in a few ps. VASP, in r²SCAN+rVV10 without spin, then relaxed each glass's atoms and volume at 0 K. Springs kept the hot anions from pairing. So fast a quench leaves more disorder than a real glass has, and the composition may really crystallise or unmix.", "cell": "Number 2 of 6. One cell's values scatter about the glass's.", "atoms_in_the_cell": {"Al": 12, "Hf": 23, "O": 64}, "structure": {"method": "A learned potential's quench, last relaxed in r²SCAN+rVV10 by our DFT code.", "cubic_cell_side_angstrom": 10.551, "positions_angstrom": {"Al": [[1.8, 10.14, 8.19], [5.93, 8.21, 2.18], [10.37, 1.76, 6.82], [2.35, 5.49, 4.14], [4.33, 7.65, 8.92], [2.87, 1.31, 5.42], [5.95, 2.69, 9.63], [9.73, 9.37, 6.52], [3.54, 1.7, 8.03], [4.58, 6.14, 6.13], [10.52, 0.13, 1.64], [6.82, 5.25, 8.07]], "Hf": [[7.85, 0.43, 0.64], [0.83, 1.94, 9.98], [4.58, 9.16, 5.62], [5.83, 2.97, 6.21], [1.33, 8.38, 0.25], [4.34, 10.48, 0.13], [10.03, 5.67, 9.44], [3.59, 2.68, 1.87], [8.78, 4.39, 6.03], [3.06, 5.89, 1.36], [5.72, 4.71, 3.34], [8.72, 3.56, 1.04], [5.89, 0.67, 3.39], [0.69, 7.98, 3.84], [6.87, 8.9, 8.28], [8.62, 0.91, 4.37], [8.74, 7.54, 1.28], [1.78, 3.94, 6.95], [6.03, 5.8, 0.38], [2.97, 9.99, 3.03], [0.68, 2.8, 3.69], [7.77, 7.83, 4.93], [1.84, 7.2, 7.15]], "O": [[6.92, 4.31, 4.81], [1.23, 1.93, 5.8], [3.9, 7.72, 7.08], [2.37, 4.27, 2.66], [4.16, 6.52, 10.24], [6.18, 10.01, 1.42], [3.63, 2.71, 6.33], [6.14, 6.93, 8.59], [1.31, 4.3, 4.97], [2.37, 8.41, 9.0], [7.26, 9.89, 4.27], [8.58, 5.59, 8.02], [7.62, 1.47, 2.55], [3.04, 5.5, 6.92], [2.31, 6.88, 2.94], [9.98, 3.72, 2.48], [9.72, 8.91, 4.8], [0.82, 5.73, 7.93], [7.44, 7.56, 2.97], [10.32, 0.94, 3.25], [1.1, 9.39, 2.35], [4.34, 0.48, 4.78], [5.56, 4.96, 6.89], [6.78, 7.67, 0.59], [1.4, 6.77, 5.27], [7.44, 2.29, 10.43], [9.09, 9.58, 1.5], [8.32, 8.45, 6.96], [4.21, 0.72, 2.09], [5.08, 6.55, 2.17], [7.78, 10.17, 9.41], [10.28, 3.76, 10.12], [10.3, 3.48, 7.26], [9.45, 2.75, 4.95], [2.4, 1.51, 3.63], [4.74, 1.98, 0.14], [1.5, 6.3, 0.22], [5.06, 9.18, 9.37], [3.23, 9.06, 1.08], [5.8, 7.41, 5.44], [4.1, 5.44, 4.54], [8.83, 6.2, 5.24], [9.28, 0.49, 6.31], [2.29, 2.9, 8.64], [6.2, 4.41, 9.49], [3.0, 0.23, 6.94], [0.77, 10.29, 10.54], [8.53, 5.61, 0.33], [5.02, 2.83, 3.39], [0.5, 0.89, 8.23], [2.92, 0.54, 9.36], [9.7, 1.5, 0.71], [6.79, 1.66, 5.07], [5.3, 2.05, 8.11], [5.87, 9.82, 6.89], [10.16, 7.05, 2.52], [4.87, 9.07, 3.41], [6.97, 4.49, 1.8], [2.48, 9.12, 4.75], [1.85, 2.02, 1.1], [4.44, 4.39, 1.16], [10.01, 7.67, 10.14], [0.73, 8.98, 7.21], [7.46, 3.46, 7.25]]}}, "density": {"method": "The volume that VASP's r²SCAN+rVV10 gave after the learned potential's quench.", "known_error": "It was 4% from the measured density (root mean square) in 45 oxide glasses and dense films.", "g_per_cm3": 7.71}, "thermal_conductivity": {"method": "Calculated by the harmonic theory of Allen and Feldman, in r²SCAN+rVV10 without spin, by our plane-wave PAW DFT code. That relaxed the cell's atoms again at its volume, to 0.003 eV/Å, and found its force constants by perturbation theory, at 500 eV and Γ. They were interpolated to 4×4×4 wavevectors, with the long-ranged forces of the Born charges. A mode's diffusivity sums its couplings to the others by the heat flux, and we gave that sum's delta function a Gaussian's standard deviation of 1.3 meV, which is four spacings of the lower half of the modes. The modes have Bose–Einstein statistics, and the structure is frozen at every temperature. Anharmonicity, the long free paths of sound waves, any electrons' heat and a film's interfaces are left out.", "known_error": "It usually reads low, and it failed its check on films. For about 55 bulk oxide glasses at room temperature, it gave a median 0.8 of the measured value, and 0.65 to 1.1 for eight in ten. About a quarter of those were measured as diffusivities, which we multiplied by our own heat capacities. For 19 oxide and nitride films the median was 0.8 too, but that range was 0.5 to 1.6, and it predicted the changes between one laboratory's films no better than assuming none. In–Zn and In–Ga–Zn oxides read 0.45 to 0.75, and no oxide of Hf or Zr could be checked. Other temperatures are nearly unchecked, and the cold values can be much lower still, as Si₃N₄'s was at 100 K.", "at_300_k_w_per_m_k": 0.803, "along_x_y_and_z_at_300_k_w_per_m_k": [0.843, 0.773, 0.791], "by_temperature_w_per_m_k": {"100 K": 0.356, "150 K": 0.511, "200 K": 0.636, "250 K": 0.732, "300 K": 0.803, "400 K": 0.894, "500 K": 0.946, "600 K": 0.978}}, "dielectric_response": {"method": "Perturbation theory in r²SCAN+rVV10 by our DFT code, on a shifted 2×2×2 mesh, with the ions' part from the harmonic modes at Γ. One soft mode can dominate that part in a cell.", "known_error": "These weren't themselves checked against measurements. In 356 oxide cells both constants were a median 2% above those of a method in VASP, whose static constant erred by about 25% against measured oxides. That one was 1.6 to 1.8 times too high for five of nine films with much La or Zr, and only 0.4 to 0.6 of the four highest measured constants, those of Nb₂O₅, SrTa₂O₆, LaLuO₃ and a bismuth borate.", "electronic_dielectric_constant": 3.91, "static_dielectric_constant": 17.2, "mean_born_charges_e": {"Al": 2.98, "Hf": 4.91, "O": -2.32}}, "run_times": ["r²SCAN+rVV10 relaxation, perturbation theory with a field and Allen–Feldman sums in our DFT code (99 atoms): 711 s on 16 vCPUs (AMD EPYC)."]}